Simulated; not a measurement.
{"series": "CH3N* → CH3* + N*, on the clean faces of conductors", "what_changes": "the face", "about": "These values are gathered from the members' own records, and the series may have further members that aren't given here. A pair of members is compared in the methods that have both. The methods disagree on it if two put it in opposite orders, each by more than any stated margin, and it's otherwise too close to tell if one is within that margin. Signs are counted likewise. A percentage is null where the mean size is within the margin. Agreement between methods doesn't show that they're right.", "quantities": [{"quantity": "the reaction's energy, in eV", "methods_and_checks": ["Plane-wave PAW DFT. rev-vdW-DF2 made the structures and vibrations, from starts that learned potentials proposed, and r²SCAN+rVV10, optB88-vdW and RPBE are single points on those structures. optB88-vdW is close kin to rev-vdW-DF2, so their agreement shows little, and RPBE has no dispersion, so it binds large fragments too weakly. A star marks what is adsorbed. Each fragment is alone in its cell on a clean face, where a film that grows is crowded and rough. Energies are electronic, with no zero-point energy unless they say so. Against 9 binding energies of H, O and small molecules on Ru, Rh and Ir, derived from measurements, the mean absolute error was 0.33 eV (29% of the mean size) in rev-vdW-DF2, 0.49 (43%) in r²SCAN+rVV10, 0.33 (29%) in optB88-vdW and 0.29 (25%) in RPBE. In rev-vdW-DF2, all of them were too strong. RPBE's error is mostly that of NH₃ and two alkanes, which it binds too weakly or not at all. In rev-vdW-DF2, 7 differences between them of over 0.2 eV (0.61 on average) were 25% off, and 100% had the right sign. So rev-vdW-DF2 missed our pass mark (0.2 eV and 25%, with differences under 50% off and 85% right in sign). Trends between faces are barely tested. No measured case had a halogen, a precursor or a large ligand, or was on Mo or a compound."], "members": [{"member": "Al₃Sc(111)", "rev-vdW-DF2": 0.23, "r²SCAN+rVV10": 0.25, "optB88-vdW": 0.13, "RPBE": 0.28}, {"member": "Al₃Ta(110)", "rev-vdW-DF2": 0.34, "r²SCAN+rVV10": 0.42, "optB88-vdW": 0.25, "RPBE": 0.2}, {"member": "Al₃Ti(110)", "rev-vdW-DF2": 0.15, "r²SCAN+rVV10": 0.19, "optB88-vdW": 0.05, "RPBE": 0.06}, {"member": "C49-TiSi₂(021)", "rev-vdW-DF2": -0.73, "r²SCAN+rVV10": -0.93, "optB88-vdW": -0.74, "RPBE": -0.68}, {"member": "C54-TiSi₂(111)", "rev-vdW-DF2": -0.39, "r²SCAN+rVV10": -0.46, "optB88-vdW": -0.4, "RPBE": -0.34}, {"member": "C54-TiSi₂(131)", "rev-vdW-DF2": -0.24, "r²SCAN+rVV10": -0.32, "optB88-vdW": -0.28, "RPBE": -0.16}, {"member": "Co(0001)", "rev-vdW-DF2": 0.12, "r²SCAN+rVV10": 0.3, "optB88-vdW": 0.2, "RPBE": 0.4}, {"member": "CoAl(110)", "rev-vdW-DF2": -0.04, "r²SCAN+rVV10": -0.29, "optB88-vdW": 0.06, "RPBE": 0.21}, {"member": "CoSi(100)", "note": "N* has a moment, but r²SCAN+rVV10 would make the whole slab a magnet. So that method ran without spin, and its energy includes rev-vdW-DF2's change with spin, of -0.01 eV.", "rev-vdW-DF2": 0.36, "r²SCAN+rVV10": 0.12, "optB88-vdW": 0.37, "RPBE": 0.39}, {"member": "CoSi₂(110)", "rev-vdW-DF2": 0.57, "r²SCAN+rVV10": 0.44, "optB88-vdW": 0.5, "RPBE": 0.71}, {"member": "CoSi₂(111)", "note": "N* moves an atom of the slab by 0.81 Å, so it doesn't simply lie on the face as that was cut.", "rev-vdW-DF2": 0.26, "r²SCAN+rVV10": 0.07, "optB88-vdW": 0.22, "RPBE": 0.48}, {"member": "CsCl-type RuSi(110)", "rev-vdW-DF2": 0.78, "r²SCAN+rVV10": 0.8, "optB88-vdW": 0.76, "RPBE": 0.77}, {"member": "Cu(111)", "rev-vdW-DF2": 1.42, "r²SCAN+rVV10": 1.2, "optB88-vdW": 1.47, "RPBE": 1.56}, {"member": "D0₂₃-ZrAl₃(110)", "rev-vdW-DF2": -0.17, "r²SCAN+rVV10": -0.23, "optB88-vdW": -0.26, "RPBE": -0.27}, {"member": "HfN(100)", "rev-vdW-DF2": 0.51, "r²SCAN+rVV10": 0.21, "optB88-vdW": 0.38, "RPBE": 0.62}, {"member": "HfSi(210)", "rev-vdW-DF2": 0.25, "r²SCAN+rVV10": 0.21, "optB88-vdW": 0.27, "RPBE": 0.41}, {"member": "Ir(111)", "rev-vdW-DF2": 0.39, "r²SCAN+rVV10": 0.3, "optB88-vdW": 0.4, "RPBE": 0.41}, {"member": "IrAl(110)", "rev-vdW-DF2": 0.64, "r²SCAN+rVV10": 0.58, "optB88-vdW": 0.58, "RPBE": 0.67}, {"member": "IrSi(011)", "rev-vdW-DF2": 0.12, "r²SCAN+rVV10": 0.1, "optB88-vdW": 0.03, "RPBE": -0.06}, {"member": "MnP-type RhSi(011)", "rev-vdW-DF2": -0.02, "r²SCAN+rVV10": -0.07, "optB88-vdW": -0.07, "RPBE": -0.11}, {"member": "Mo(110)", "rev-vdW-DF2": -0.49, "r²SCAN+rVV10": -0.64, "optB88-vdW": -0.44, "RPBE": -0.37}, {"member": "Mo(111)", "rev-vdW-DF2": -0.64, "r²SCAN+rVV10": -0.75, "optB88-vdW": -0.63, "RPBE": -0.66}, {"member": "Mo(321)", "rev-vdW-DF2": -0.67, "r²SCAN+rVV10": -0.83, "optB88-vdW": -0.66, "RPBE": -0.67}, {"member": "Mo₃Si(110)", "rev-vdW-DF2": 0.27, "r²SCAN+rVV10": 0.27, "optB88-vdW": 0.23, "RPBE": 0.16}, {"member": "Mo₅Si₃(110)", "rev-vdW-DF2": 0.18, "r²SCAN+rVV10": 0.11, "optB88-vdW": 0.18, "RPBE": 0.19}, {"member": "NbSi₂(10-12)", "note": "N* moves an atom of the slab by 0.78 Å, so it doesn't simply lie on the face as that was cut.", "rev-vdW-DF2": -0.33, "r²SCAN+rVV10": -0.39, "optB88-vdW": -0.36, "RPBE": -0.29}, {"member": "Ni(111)", "rev-vdW-DF2": 0.43, "r²SCAN+rVV10": 0.33, "optB88-vdW": 0.5, "RPBE": 0.63}, {"member": "NiAl(100)", "rev-vdW-DF2": -0.91, "r²SCAN+rVV10": -1.12, "optB88-vdW": -0.91, "RPBE": -0.83}, {"member": "NiAl(110)", "rev-vdW-DF2": 0.66, "r²SCAN+rVV10": 0.46, "optB88-vdW": 0.73, "RPBE": 0.87}, {"member": "NiSi(010)", "rev-vdW-DF2": -0.4, "r²SCAN+rVV10": -0.58, "optB88-vdW": -0.43, "RPBE": -0.34}, {"member": "NiSi(111)", "rev-vdW-DF2": -0.44, "r²SCAN+rVV10": -0.57, "optB88-vdW": -0.48, "RPBE": -0.49}, {"member": "NiSi₂(111)", "rev-vdW-DF2": -0.16, "r²SCAN+rVV10": -0.21, "optB88-vdW": -0.25, "RPBE": -0.26}, {"member": "Ni₂Al₃(10-11)", "rev-vdW-DF2": -1.14, "r²SCAN+rVV10": -1.36, "optB88-vdW": -1.22, "RPBE": -1.16}, {"member": "Pt(111)", "rev-vdW-DF2": 0.42, "r²SCAN+rVV10": 0.33, "optB88-vdW": 0.42, "RPBE": 0.4}, {"member": "PtSi(011)", "note": "CH3N* moves an atom of the slab by 1.42 Å, so it doesn't simply lie on the face as that was cut. N* moves an atom of the slab by 1.58 Å, so it doesn't simply lie on the face as that was cut.", "rev-vdW-DF2": -0.02, "r²SCAN+rVV10": -0.22, "optB88-vdW": -0.07, "RPBE": -0.08}, {"member": "Rh(111)", "rev-vdW-DF2": 0.35, "r²SCAN+rVV10": 0.16, "optB88-vdW": 0.47, "RPBE": 0.57}, {"member": "RhAl(110)", "rev-vdW-DF2": 0.75, "r²SCAN+rVV10": 0.6, "optB88-vdW": 0.79, "RPBE": 0.98}, {"member": "Ru(0001)", "rev-vdW-DF2": -0.24, "r²SCAN+rVV10": -0.4, "optB88-vdW": -0.13, "RPBE": -0.06}, {"member": "Ru(10-11)", "rev-vdW-DF2": -0.22, "r²SCAN+rVV10": -0.39, "optB88-vdW": -0.09, "RPBE": 0.04}, {"member": "Ru(10-15)", "rev-vdW-DF2": -0.45, "r²SCAN+rVV10": -0.63, "optB88-vdW": -0.45, "RPBE": -0.41}, {"member": "RuAl(100)", "rev-vdW-DF2": -0.31, "r²SCAN+rVV10": -0.21, "optB88-vdW": -0.39, "RPBE": -0.5}, {"member": "RuAl(110)", "rev-vdW-DF2": 0.04, "r²SCAN+rVV10": -0.08, "optB88-vdW": 0.15, "RPBE": 0.12}, {"member": "ScSi(010)", "rev-vdW-DF2": -0.46, "r²SCAN+rVV10": -0.51, "optB88-vdW": -0.53, "RPBE": -0.52}, {"member": "TaSi₂(10-12)", "note": "N* moves an atom of the slab by 0.77 Å, so it doesn't simply lie on the face as that was cut.", "rev-vdW-DF2": -0.28, "r²SCAN+rVV10": -0.41, "optB88-vdW": -0.28, "RPBE": -0.27}, {"member": "TiN(100)", "rev-vdW-DF2": 1.16, "r²SCAN+rVV10": 1.12, "optB88-vdW": 1.21, "RPBE": 1.45}, {"member": "TiSi(210)", "rev-vdW-DF2": 0.15, "r²SCAN+rVV10": 0.12, "optB88-vdW": 0.17, "RPBE": 0.31}, {"member": "Ti₅Si₃(0001)", "note": "CH3N* has no spin in r²SCAN+rVV10, which would make the slab a stronger magnet. Its energy includes rev-vdW-DF2's change with spin less the clean slab's, of -0.02 eV. CH3N* had the program's warning on its electronic state: unconfirmed state. CH3* has no spin in r²SCAN+rVV10, which would make the slab a stronger magnet. Its energy includes rev-vdW-DF2's change with spin less the clean slab's, of -0.03 eV. CH3* had the program's warning on its electronic state: unconfirmed state. N* has no spin in r²SCAN+rVV10, which would make the slab a stronger magnet. Its energy includes rev-vdW-DF2's change with spin less the clean slab's, of -0.01 eV. N* had the program's warning on its electronic state: unconfirmed state. N* has an atom of N sunk below the slab's outer ones, and lies 1.59 eV in rev-vdW-DF2 under its lowest pose without that. Sites under a face weren't sought, so another face's or fragment's may have been missed.", "rev-vdW-DF2": -2.9, "r²SCAN+rVV10": -2.99, "optB88-vdW": -2.91, "RPBE": -2.45}, {"member": "W(110)", "rev-vdW-DF2": -0.51, "r²SCAN+rVV10": -0.75, "optB88-vdW": -0.43, "RPBE": -0.41}, {"member": "ZrSi₂(021)", "rev-vdW-DF2": -0.6, "r²SCAN+rVV10": -0.76, "optB88-vdW": -0.6, "RPBE": -0.55}, {"member": "hexagonal MoSi₂(10-11)", "rev-vdW-DF2": 0.17, "r²SCAN+rVV10": 0.09, "optB88-vdW": 0.13, "RPBE": 0.06}, {"member": "tetragonal MoSi₂(110)", "rev-vdW-DF2": 0.0, "r²SCAN+rVV10": -0.11, "optB88-vdW": -0.02, "RPBE": 0.12}, {"member": "tetragonal MoSi₂(112)", "note": "N* moves distant atoms of the slab by up to 0.46 Å, so its energy may include a change of the face itself.", "rev-vdW-DF2": -0.69, "r²SCAN+rVV10": -0.84, "optB88-vdW": -0.75, "RPBE": -0.86}, {"member": "tetragonal WSi₂(112)", "rev-vdW-DF2": -0.79, "r²SCAN+rVV10": -0.93, "optB88-vdW": -0.83, "RPBE": -0.97}, {"member": "β-Mo₂N(001)", "rev-vdW-DF2": -0.32, "r²SCAN+rVV10": -0.44, "optB88-vdW": -0.3, "RPBE": -0.2}, {"member": "γ-TiAl(110)", "rev-vdW-DF2": -0.57, "r²SCAN+rVV10": -0.62, "optB88-vdW": -0.69, "RPBE": -0.73}, {"member": "δ-Ni₂Si(100)", "rev-vdW-DF2": 0.37, "r²SCAN+rVV10": 0.19, "optB88-vdW": 0.44, "RPBE": 0.55}, {"member": "ε-TaN(10-11)", "rev-vdW-DF2": -0.21, "r²SCAN+rVV10": -0.34, "optB88-vdW": -0.31, "RPBE": -0.34}, {"member": "η₂-CuAl(001)", "rev-vdW-DF2": -0.18, "r²SCAN+rVV10": -0.4, "optB88-vdW": -0.23, "RPBE": -0.17}, {"member": "θ-CuAl₂(001)", "rev-vdW-DF2": -0.11, "r²SCAN+rVV10": -0.06, "optB88-vdW": -0.23, "RPBE": -0.19}, {"member": "θ-CuAl₂(101)", "note": "N* moves an atom of the slab by 0.82 Å, so it doesn't simply lie on the face as that was cut.", "rev-vdW-DF2": -0.41, "r²SCAN+rVV10": -0.53, "optB88-vdW": -0.51, "RPBE": -0.17}], "agreement": {"margin": 0.05, "all methods but RPBE": {"on_each_member's_sign": {"agree": 53, "disagree": 2, "too_close_to_tell": 5}, "on_each_pair's_order": {"agree": 1520, "disagree": 75, "too_close_to_tell": 175}}, "all methods": {"on_each_member's_sign": {"agree": 52, "disagree": 4, "too_close_to_tell": 4}, "on_each_pair's_order": {"agree": 1465, "disagree": 133, "too_close_to_tell": 172}}, "r²SCAN+rVV10 against rev-vdW-DF2": {"on_each_member's_sign": {"agree": 55, "disagree": 0, "too_close_to_tell": 5}, "on_each_pair's_order": {"agree": 1581, "disagree": 36, "too_close_to_tell": 153}, "mean_difference": -0.107, "mean_absolute_difference_as_percent_of_the_mean_size": 27.4, "mean_absolute_difference_in_changes_between_members_as_percent_of_their_mean_size": 16.1}, "optB88-vdW against rev-vdW-DF2": {"on_each_member's_sign": {"agree": 53, "disagree": 0, "too_close_to_tell": 7}, "on_each_pair's_order": {"agree": 1605, "disagree": 15, "too_close_to_tell": 150}, "mean_difference": -0.014, "mean_absolute_difference_as_percent_of_the_mean_size": 12.2, "mean_absolute_difference_in_changes_between_members_as_percent_of_their_mean_size": 11.7}, "RPBE against rev-vdW-DF2": {"on_each_member's_sign": {"agree": 53, "disagree": 1, "too_close_to_tell": 6}, "on_each_pair's_order": {"agree": 1566, "disagree": 54, "too_close_to_tell": 150}, "mean_difference": 0.05, "mean_absolute_difference_as_percent_of_the_mean_size": 26.3, "mean_absolute_difference_in_changes_between_members_as_percent_of_their_mean_size": 24.8}}}, {"quantity": "the barrier, as the rise from the reactants to the highest of them, the top and the products, in eV", "methods_and_checks": ["Plane-wave PAW DFT. rev-vdW-DF2 made the structures and vibrations, from starts that learned potentials proposed, and r²SCAN+rVV10, optB88-vdW and RPBE are single points on those structures. optB88-vdW is close kin to rev-vdW-DF2, so their agreement shows little, and RPBE has no dispersion, so it binds large fragments too weakly. A star marks what is adsorbed. Each fragment is alone in its cell on a clean face, where a film that grows is crowded and rough. Energies are electronic, with no zero-point energy unless they say so. Against 15 barriers of small molecules on Ru, Rh, Ir and NiAl, derived from measurements (three are those of functionals that match molecular beams, one of them RPBE), the mean absolute error was 0.41 eV (46% of the mean size) in rev-vdW-DF2, 0.50 (55%) in r²SCAN+rVV10, 0.35 (39%) in optB88-vdW and 0.16 (18%) in RPBE. On average rev-vdW-DF2 put the 7 from the gas 0.56 eV (77%) too low, the 5 splittings on the surface 0.29 eV (31%) too low and the 3 recombinations 0.28 eV (22%) too high. In rev-vdW-DF2, 29 differences between them of over 0.2 eV (0.87 on average) were 58% off, and 86% had the right sign. So rev-vdW-DF2 missed our pass mark (0.2 eV and 25%, with differences under 50% off and 85% right in sign). RPBE met it. Trends between faces are barely tested. No measured case had a halogen, a precursor or a large ligand, or was on Mo or a silicide."], "members": [{"member": "Al₃Sc(111)", "rev-vdW-DF2": 1.92, "r²SCAN+rVV10": 2.11, "optB88-vdW": 1.83, "RPBE": 1.9}, {"member": "Al₃Ta(110)", "rev-vdW-DF2": 2.06, "r²SCAN+rVV10": 2.22, "optB88-vdW": 2.03, "RPBE": 2.03}, {"member": "Al₃Ti(110)", "rev-vdW-DF2": 1.82, "r²SCAN+rVV10": 1.95, "optB88-vdW": 1.78, "RPBE": 1.82}, {"member": "C49-TiSi₂(021)", "rev-vdW-DF2": 1.84, "r²SCAN+rVV10": 1.89, "optB88-vdW": 1.83, "RPBE": 1.76}, {"member": "C54-TiSi₂(111)", "note": "The minimum just after the top lies 0.26 eV below the products apart, so the way back from there is that much higher.", "rev-vdW-DF2": 1.53, "r²SCAN+rVV10": 1.64, "optB88-vdW": 1.53, "RPBE": 1.56}, {"member": "C54-TiSi₂(131)", "rev-vdW-DF2": 1.54, "r²SCAN+rVV10": 1.65, "optB88-vdW": 1.5, "RPBE": 1.64}, {"member": "Co(0001)", "rev-vdW-DF2": 1.55, "r²SCAN+rVV10": 1.78, "optB88-vdW": 1.56, "RPBE": 1.67}, {"member": "CoAl(110)", "note": "The top has a moment, but r²SCAN+rVV10 would make the whole slab a magnet. So that method ran without spin, and its energy includes rev-vdW-DF2's change with spin, of -0.01 eV.", "rev-vdW-DF2": 1.68, "r²SCAN+rVV10": 1.68, "optB88-vdW": 1.72, "RPBE": 1.74}, {"member": "CoSi(100)", "note": "N* has a moment, but r²SCAN+rVV10 would make the whole slab a magnet. So that method ran without spin, and its energy includes rev-vdW-DF2's change with spin, of -0.01 eV.", "rev-vdW-DF2": 1.57, "r²SCAN+rVV10": 1.57, "optB88-vdW": 1.6, "RPBE": 1.65}, {"member": "CoSi₂(110)", "rev-vdW-DF2": 2.34, "r²SCAN+rVV10": 2.53, "optB88-vdW": 2.25, "RPBE": 2.5}, {"member": "CoSi₂(111)", "note": "N* moves an atom of the slab by 0.81 Å, so it doesn't simply lie on the face as that was cut. The top moves an atom of the slab by 0.87 Å, so it doesn't simply lie on the face as that was cut. The minimum just after the top lies 0.57 eV below the products apart, so the way back from there is that much higher.", "rev-vdW-DF2": 2.25, "r²SCAN+rVV10": 2.32, "optB88-vdW": 2.23, "RPBE": 2.45}, {"member": "CsCl-type RuSi(110)", "rev-vdW-DF2": 1.87, "r²SCAN+rVV10": 1.97, "optB88-vdW": 1.89, "RPBE": 1.92}, {"member": "Cu(111)", "rev-vdW-DF2": 2.13, "r²SCAN+rVV10": 2.15, "optB88-vdW": 2.13, "RPBE": 2.2}, {"member": "D0₂₃-ZrAl₃(110)", "rev-vdW-DF2": 1.66, "r²SCAN+rVV10": 1.69, "optB88-vdW": 1.63, "RPBE": 1.62}, {"member": "HfN(100)", "rev-vdW-DF2": 2.05, "r²SCAN+rVV10": 2.09, "optB88-vdW": 2.04, "RPBE": 2.46}, {"member": "HfSi(210)", "rev-vdW-DF2": 1.67, "r²SCAN+rVV10": 1.79, "optB88-vdW": 1.64, "RPBE": 1.73}, {"member": "Ir(111)", "rev-vdW-DF2": 1.76, "r²SCAN+rVV10": 1.79, "optB88-vdW": 1.79, "RPBE": 1.82}, {"member": "IrAl(110)", "rev-vdW-DF2": 1.94, "r²SCAN+rVV10": 1.96, "optB88-vdW": 1.92, "RPBE": 1.99}, {"member": "IrSi(011)", "rev-vdW-DF2": 2.08, "r²SCAN+rVV10": 2.21, "optB88-vdW": 2.05, "RPBE": 2.13}, {"member": "MnP-type RhSi(011)", "rev-vdW-DF2": 2.11, "r²SCAN+rVV10": 2.21, "optB88-vdW": 2.12, "RPBE": 2.28}, {"member": "Mo(110)", "rev-vdW-DF2": 1.56, "r²SCAN+rVV10": 1.65, "optB88-vdW": 1.55, "RPBE": 1.59}, {"member": "Mo(111)", "rev-vdW-DF2": 1.03, "r²SCAN+rVV10": 1.13, "optB88-vdW": 1.04, "RPBE": 1.0}, {"member": "Mo(321)", "rev-vdW-DF2": 1.47, "r²SCAN+rVV10": 1.61, "optB88-vdW": 1.5, "RPBE": 1.67}, {"member": "Mo₃Si(110)", "rev-vdW-DF2": 1.8, "r²SCAN+rVV10": 1.91, "optB88-vdW": 1.8, "RPBE": 1.84}, {"member": "Mo₅Si₃(110)", "rev-vdW-DF2": 2.26, "r²SCAN+rVV10": 2.4, "optB88-vdW": 2.24, "RPBE": 2.29}, {"member": "NbSi₂(10-12)", "note": "N* moves an atom of the slab by 0.78 Å, so it doesn't simply lie on the face as that was cut. The top moves an atom of the slab by 0.91 Å, so it doesn't simply lie on the face as that was cut.", "rev-vdW-DF2": 1.83, "r²SCAN+rVV10": 2.03, "optB88-vdW": 1.77, "RPBE": 1.91}, {"member": "Ni(111)", "rev-vdW-DF2": 1.65, "r²SCAN+rVV10": 1.7, "optB88-vdW": 1.65, "RPBE": 1.72}, {"member": "NiAl(100)", "rev-vdW-DF2": 1.68, "r²SCAN+rVV10": 1.67, "optB88-vdW": 1.73, "RPBE": 1.74}, {"member": "NiAl(110)", "rev-vdW-DF2": 1.94, "r²SCAN+rVV10": 1.97, "optB88-vdW": 1.98, "RPBE": 2.02}, {"member": "NiSi(010)", "rev-vdW-DF2": 1.7, "r²SCAN+rVV10": 1.8, "optB88-vdW": 1.7, "RPBE": 1.79}, {"member": "NiSi(111)", "rev-vdW-DF2": 2.15, "r²SCAN+rVV10": 2.29, "optB88-vdW": 2.15, "RPBE": 2.16}, {"member": "NiSi₂(111)", "rev-vdW-DF2": 2.06, "r²SCAN+rVV10": 2.25, "optB88-vdW": 2.03, "RPBE": 1.98}, {"member": "Ni₂Al₃(10-11)", "rev-vdW-DF2": 1.49, "r²SCAN+rVV10": 1.53, "optB88-vdW": 1.48, "RPBE": 1.52}, {"member": "Pt(111)", "rev-vdW-DF2": 1.77, "r²SCAN+rVV10": 1.8, "optB88-vdW": 1.79, "RPBE": 1.82}, {"member": "PtSi(011)", "note": "CH3N* moves an atom of the slab by 1.42 Å, so it doesn't simply lie on the face as that was cut. N* moves an atom of the slab by 1.58 Å, so it doesn't simply lie on the face as that was cut. The top moves an atom of the slab by 1.48 Å, so it doesn't simply lie on the face as that was cut.", "rev-vdW-DF2": 2.4, "r²SCAN+rVV10": 2.44, "optB88-vdW": 2.39, "RPBE": 2.37}, {"member": "Rh(111)", "rev-vdW-DF2": 1.6, "r²SCAN+rVV10": 1.62, "optB88-vdW": 1.63, "RPBE": 1.68}, {"member": "RhAl(110)", "rev-vdW-DF2": 1.95, "r²SCAN+rVV10": 1.99, "optB88-vdW": 1.97, "RPBE": 2.1}, {"member": "Ru(0001)", "rev-vdW-DF2": 1.47, "r²SCAN+rVV10": 1.5, "optB88-vdW": 1.49, "RPBE": 1.52}, {"member": "Ru(10-11)", "rev-vdW-DF2": 1.68, "r²SCAN+rVV10": 1.72, "optB88-vdW": 1.7, "RPBE": 1.8}, {"member": "Ru(10-15)", "rev-vdW-DF2": 1.36, "r²SCAN+rVV10": 1.36, "optB88-vdW": 1.34, "RPBE": 1.41}, {"member": "RuAl(100)", "rev-vdW-DF2": 1.76, "r²SCAN+rVV10": 1.89, "optB88-vdW": 1.76, "RPBE": 1.74}, {"member": "RuAl(110)", "rev-vdW-DF2": 1.5, "r²SCAN+rVV10": 1.58, "optB88-vdW": 1.53, "RPBE": 1.52}, {"member": "ScSi(010)", "rev-vdW-DF2": 1.49, "r²SCAN+rVV10": 1.63, "optB88-vdW": 1.47, "RPBE": 1.49}, {"member": "TaSi₂(10-12)", "note": "N* moves an atom of the slab by 0.77 Å, so it doesn't simply lie on the face as that was cut. The top moves an atom of the slab by 0.8 Å, so it doesn't simply lie on the face as that was cut.", "rev-vdW-DF2": 1.82, "r²SCAN+rVV10": 1.94, "optB88-vdW": 1.79, "RPBE": 1.76}, {"member": "TiN(100)", "rev-vdW-DF2": 2.54, "r²SCAN+rVV10": 2.81, "optB88-vdW": 2.66, "RPBE": 3.01}, {"member": "TiSi(210)", "rev-vdW-DF2": 1.69, "r²SCAN+rVV10": 1.81, "optB88-vdW": 1.65, "RPBE": 1.75}, {"member": "Ti₅Si₃(0001)", "note": "CH3N* has no spin in r²SCAN+rVV10, which would make the slab a stronger magnet. Its energy includes rev-vdW-DF2's change with spin less the clean slab's, of -0.02 eV. CH3N* had the program's warning on its electronic state: unconfirmed state. CH3* has no spin in r²SCAN+rVV10, which would make the slab a stronger magnet. Its energy includes rev-vdW-DF2's change with spin less the clean slab's, of -0.03 eV. CH3* had the program's warning on its electronic state: unconfirmed state. N* has no spin in r²SCAN+rVV10, which would make the slab a stronger magnet. Its energy includes rev-vdW-DF2's change with spin less the clean slab's, of -0.01 eV. N* had the program's warning on its electronic state: unconfirmed state. N* has an atom of N sunk below the slab's outer ones, and lies 1.59 eV in rev-vdW-DF2 under its lowest pose without that. Sites under a face weren't sought, so another face's or fragment's may have been missed. The top has no spin in r²SCAN+rVV10, which would make the slab a stronger magnet. Its energy includes rev-vdW-DF2's change with spin less the clean slab's, of -0.01 eV. The top had the program's warning on its electronic state: unconfirmed state.", "rev-vdW-DF2": 1.39, "r²SCAN+rVV10": 1.49, "optB88-vdW": 1.36, "RPBE": 1.38}, {"member": "W(110)", "rev-vdW-DF2": 1.59, "r²SCAN+rVV10": 1.67, "optB88-vdW": 1.6, "RPBE": 1.63}, {"member": "ZrSi₂(021)", "rev-vdW-DF2": 2.08, "r²SCAN+rVV10": 2.21, "optB88-vdW": 2.07, "RPBE": 1.97}, {"member": "hexagonal MoSi₂(10-11)", "rev-vdW-DF2": 2.17, "r²SCAN+rVV10": 2.32, "optB88-vdW": 2.13, "RPBE": 2.06}, {"member": "tetragonal MoSi₂(110)", "rev-vdW-DF2": 1.53, "r²SCAN+rVV10": 1.6, "optB88-vdW": 1.53, "RPBE": 1.64}, {"member": "tetragonal MoSi₂(112)", "note": "N* moves distant atoms of the slab by up to 0.46 Å, so its energy may include a change of the face itself.", "rev-vdW-DF2": 2.01, "r²SCAN+rVV10": 2.15, "optB88-vdW": 1.99, "RPBE": 1.91}, {"member": "tetragonal WSi₂(112)", "rev-vdW-DF2": 1.97, "r²SCAN+rVV10": 2.11, "optB88-vdW": 1.95, "RPBE": 1.87}, {"member": "β-Mo₂N(001)", "rev-vdW-DF2": 1.03, "r²SCAN+rVV10": 1.02, "optB88-vdW": 1.06, "RPBE": 1.1}, {"member": "γ-TiAl(110)", "note": "The minimum just after the top lies 0.35 eV below the products apart, so the way back from there is that much higher.", "rev-vdW-DF2": 1.09, "r²SCAN+rVV10": 1.17, "optB88-vdW": 1.04, "RPBE": 1.06}, {"member": "δ-Ni₂Si(100)", "rev-vdW-DF2": 1.42, "r²SCAN+rVV10": 1.41, "optB88-vdW": 1.48, "RPBE": 1.59}, {"member": "ε-TaN(10-11)", "rev-vdW-DF2": 1.53, "r²SCAN+rVV10": 1.61, "optB88-vdW": 1.51, "RPBE": 1.5}, {"member": "η₂-CuAl(001)", "rev-vdW-DF2": 1.9, "r²SCAN+rVV10": 1.83, "optB88-vdW": 1.92, "RPBE": 1.96}, {"member": "θ-CuAl₂(001)", "rev-vdW-DF2": 1.74, "r²SCAN+rVV10": 1.86, "optB88-vdW": 1.69, "RPBE": 1.76}, {"member": "θ-CuAl₂(101)", "note": "N* moves an atom of the slab by 0.82 Å, so it doesn't simply lie on the face as that was cut. The minimum just after the top lies 0.29 eV below the products apart, so the way back from there is that much higher.", "rev-vdW-DF2": 1.92, "r²SCAN+rVV10": 2.05, "optB88-vdW": 1.88, "RPBE": 2.2}], "agreement": {"margin": 0.05, "all methods but RPBE": {"on_each_member's_sign": {"agree": 60, "disagree": 0}, "on_each_pair's_order": {"agree": 1450, "disagree": 39, "too_close_to_tell": 281}}, "all methods": {"on_each_member's_sign": {"agree": 60, "disagree": 0}, "on_each_pair's_order": {"agree": 1370, "disagree": 92, "too_close_to_tell": 308}}, "r²SCAN+rVV10 against rev-vdW-DF2": {"on_each_member's_sign": {"agree": 60, "disagree": 0}, "on_each_pair's_order": {"agree": 1505, "disagree": 17, "too_close_to_tell": 248}, "mean_difference": 0.089, "mean_absolute_difference_as_percent_of_the_mean_size": 5.2, "mean_absolute_difference_in_changes_between_members_as_percent_of_their_mean_size": 21.0}, "optB88-vdW against rev-vdW-DF2": {"on_each_member's_sign": {"agree": 60, "disagree": 0}, "on_each_pair's_order": {"agree": 1543, "disagree": 0, "too_close_to_tell": 227}, "mean_difference": -0.00533, "mean_absolute_difference_as_percent_of_the_mean_size": 1.5, "mean_absolute_difference_in_changes_between_members_as_percent_of_their_mean_size": 10.7}, "RPBE against rev-vdW-DF2": {"on_each_member's_sign": {"agree": 60, "disagree": 0}, "on_each_pair's_order": {"agree": 1475, "disagree": 35, "too_close_to_tell": 260}, "mean_difference": 0.0552, "mean_absolute_difference_as_percent_of_the_mean_size": 4.8, "mean_absolute_difference_in_changes_between_members_as_percent_of_their_mean_size": 30.8}}}]}